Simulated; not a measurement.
{"material": "amorphous Ti₇₀Si₁₅Ge₉La₆ oxide", "nominal_atomic_percent": {"Ge": 3.03, "La": 2.02, "O": 66.33, "Si": 5.05, "Ti": 23.57}, "how_its_cells_were_made": "The learned potential PET-MAD-S 1.6 cooled 6 melts of about 99 atoms (starting temperature 2700 to 3300 K) at 60 to 72 K/ps, with its pressure corrected to DFT's, to 45% of their starting temperature, and then to 300 K in a few ps. VASP, in r²SCAN+rVV10 without spin, then relaxed each glass's atoms and volume at 0 K. Springs kept the hot anions from pairing. So fast a quench leaves more disorder than a real glass has, and the composition may really crystallise or unmix.", "cell": "Number 2 of 6. One cell's values scatter about the glass's.", "atoms_in_the_cell": {"Ge": 3, "La": 2, "O": 65, "Si": 5, "Ti": 23}, "structure": {"method": "A learned potential's quench, last relaxed in r²SCAN+rVV10 by our DFT code.", "cubic_cell_side_angstrom": 10.64, "positions_angstrom": {"Ge": [[1.76, 0.14, 3.81], [8.87, 9.92, 8.82], [0.77, 5.44, 2.56]], "La": [[3.58, 5.25, 9.32], [7.27, 3.53, 1.58]], "O": [[3.85, 2.9, 10.1], [4.61, 6.43, 4.29], [0.88, 3.21, 9.47], [5.07, 1.68, 1.62], [0.2, 0.92, 4.12], [9.24, 2.24, 1.98], [8.06, 2.47, 4.52], [0.41, 7.03, 1.84], [1.35, 9.18, 3.17], [2.98, 0.87, 2.77], [7.5, 5.89, 8.48], [9.61, 7.1, 9.94], [9.53, 10.19, 2.14], [0.41, 4.2, 1.46], [3.88, 5.45, 6.82], [3.34, 0.12, 0.15], [0.4, 9.77, 6.41], [3.17, 3.78, 1.84], [2.63, 7.84, 5.95], [2.42, 6.1, 2.84], [1.77, 4.24, 7.54], [7.97, 5.5, 0.73], [1.3, 5.89, 9.52], [8.91, 6.24, 6.05], [5.13, 8.93, 9.44], [1.47, 1.63, 0.9], [6.54, 3.23, 9.92], [6.14, 10.22, 6.23], [3.31, 7.09, 0.41], [5.38, 6.49, 9.81], [5.55, 7.59, 7.05], [2.01, 0.71, 8.7], [5.02, 3.66, 8.04], [5.9, 9.63, 1.22], [8.64, 10.51, 4.94], [8.0, 10.45, 10.26], [5.88, 7.05, 1.89], [9.79, 4.9, 8.23], [8.13, 8.44, 8.07], [8.99, 3.36, 10.16], [3.84, 10.07, 7.26], [8.87, 0.49, 7.59], [10.52, 9.5, 9.22], [0.2, 7.41, 7.7], [3.81, 8.88, 2.11], [0.42, 1.96, 6.65], [7.19, 7.99, 10.49], [3.39, 2.11, 6.68], [2.66, 10.57, 5.29], [10.6, 5.31, 4.11], [2.32, 8.67, 8.69], [9.7, 7.8, 4.16], [6.21, 4.38, 5.54], [7.84, 3.15, 7.21], [10.26, 1.0, 10.28], [5.09, 10.6, 4.11], [5.72, 2.08, 5.85], [6.77, 8.14, 4.26], [5.64, 4.68, 2.8], [3.52, 3.8, 4.61], [5.27, 1.04, 8.87], [7.31, 0.23, 2.8], [1.29, 8.93, 0.5], [8.06, 5.72, 3.61], [8.66, 7.98, 1.66]], "Si": [[0.67, 4.62, 8.69], [9.31, 6.24, 4.5], [5.22, 2.59, 9.23], [8.39, 6.96, 0.36], [7.11, 3.01, 5.73]], "Ti": [[7.77, 9.67, 1.21], [4.56, 0.52, 5.91], [1.8, 2.31, 7.66], [5.08, 7.93, 0.56], [4.22, 6.96, 6.0], [3.25, 2.14, 1.14], [10.0, 0.5, 6.16], [2.36, 7.9, 1.73], [10.45, 2.66, 0.44], [4.52, 3.71, 6.18], [2.13, 9.28, 6.87], [4.03, 10.33, 9.15], [1.2, 0.12, 10.31], [9.0, 1.05, 3.33], [6.88, 9.9, 4.63], [8.0, 4.06, 8.79], [4.74, 0.03, 2.3], [9.18, 6.75, 7.76], [10.26, 8.55, 2.66], [3.87, 4.81, 3.21], [6.36, 6.46, 3.5], [6.39, 7.53, 8.65], [0.79, 7.81, 9.43]]}}, "density": {"method": "The volume that VASP's r²SCAN+rVV10 gave after the learned potential's quench.", "known_error": "It was 4% from the measured density (root mean square) in 45 oxide glasses and dense films.", "g_per_cm3": 3.83}, "thermal_conductivity": {"method": "Calculated by the harmonic theory of Allen and Feldman, in r²SCAN+rVV10 without spin, by our plane-wave PAW DFT code. That relaxed the cell's atoms again at its volume, to 0.003 eV/Å, and found its force constants by perturbation theory, at 500 eV and Γ. They were interpolated to 4×4×4 wavevectors, with the long-ranged forces of the Born charges. A mode's diffusivity sums its couplings to the others by the heat flux, and we gave that sum's delta function a Gaussian's standard deviation of 1.3 meV, which is four spacings of the lower half of the modes. The modes have Bose–Einstein statistics, and the structure is frozen at every temperature. Anharmonicity, the long free paths of sound waves, any electrons' heat and a film's interfaces are left out.", "known_error": "It usually reads low, and it failed its check on films. For about 55 bulk oxide glasses at room temperature, it gave a median 0.8 of the measured value, and 0.65 to 1.1 for eight in ten. About a quarter of those were measured as diffusivities, which we multiplied by our own heat capacities. For 19 oxide and nitride films the median was 0.8 too, but that range was 0.5 to 1.6, and it predicted the changes between one laboratory's films no better than assuming none. In–Zn and In–Ga–Zn oxides read 0.45 to 0.75, and no oxide of Hf or Zr could be checked. Other temperatures are nearly unchecked, and the cold values can be much lower still, as Si₃N₄'s was at 100 K.", "cautions": ["Some of these results are doubtful; see the notes after them."], "at_300_k_w_per_m_k": 1.01, "along_x_y_and_z_at_300_k_w_per_m_k": [1.06, 0.969, 1.01], "by_temperature_w_per_m_k": {"100 K": 0.471, "150 K": 0.677, "200 K": 0.825, "250 K": 0.933, "300 K": 1.01, "400 K": 1.11, "500 K": 1.17, "600 K": 1.21}, "notes_on_the_results": {"cautions": ["In this cell, some interpolated modes away from Γ are imaginary, and are left out."]}}, "dielectric_response": {"method": "Perturbation theory in r²SCAN+rVV10 by our DFT code, on a shifted 2×2×2 mesh, with the ions' part from the harmonic modes at Γ. One soft mode can dominate that part in a cell.", "known_error": "These weren't themselves checked against measurements. In 356 oxide cells both constants were a median 2% above those of a method in VASP, whose static constant erred by about 25% against measured oxides. That one was 1.6 to 1.8 times too high for five of nine films with much La or Zr, and only 0.4 to 0.6 of the four highest measured constants, those of Nb₂O₅, SrTa₂O₆, LaLuO₃ and a bismuth borate.", "electronic_dielectric_constant": 4.52, "static_dielectric_constant": 19.4, "mean_born_charges_e": {"Ge": 3.93, "La": 4.47, "O": -2.39, "Si": 3.79, "Ti": 5.03}}, "run_times": ["r²SCAN+rVV10 relaxation, perturbation theory with a field and Allen–Feldman sums in our DFT code (98 atoms): 524 s on 16 vCPUs (AMD EPYC)."]}